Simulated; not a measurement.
{"formula": "BaAg2AlTe4", "space_group": "I-42m", "property": "plasma frequency and Fermi velocity", "method": {"name": "r²SCAN+rVV10", "program": "The DFT code and BoltzTraP2 26.3.1", "known_error": "In our tests on 28 metals, its plasma frequencies missed the measured ones by 13% in the median and were mostly too high, most of all in the magnets Fe and FeSn, at 1.7 and 2.6 times the measured."}, "notes": ["BoltzTraP2 interpolated the bands from 94 irreducible k-points. The sums over the Fermi surface are at 300 K, without spin–orbit coupling. The plasma frequency is Drude's, unscreened. All electrons are taken to have one mean free path λ, which isn't calculated. Correlations that make electrons heavier are left out."], "values": {"plasma_frequency_eV": 1.94, "rms_fermi_velocity_1e5_m_per_s": 3.25, "resistivity_times_mean_free_path_1e-16_ohm_m2": 49.1, "lowest_plasma_frequency_eV": 1.54, "highest_plasma_frequency_eV": 2.11, "resistivity_times_mean_free_path_along_best_axis_1e-16_ohm_m2": 42.9, "resistivity_times_mean_free_path_along_worst_axis_1e-16_ohm_m2": 69.0}, "structure": {"cell": {"a": 7.619, "c": 8.601}, "sites": [["Ag", "4d", 0, 0.5, 0.25], ["Ba", "2a", 0, 0, 0], ["Al", "2b", 0, 0, 0.5], ["Te", "8i", 0.2015, 0.2015, 0.3317]], "relaxed_in": "r²SCAN+rVV10", "starting_structure": "a calculated one from the Alexandria database"}, "ground_state": {"method": "r²SCAN+rVV10", "program": "dft", "energy_above_hull_meV_per_atom": 52, "magnetic_order": "none"}, "notes_on_the_results": {"notes": ["The plasma frequency is 2.11 eV in the ab plane and 1.54 along c, with a root mean square of 1.94. On their own k-mesh, these sums have 0.42 states per eV and atom at the Fermi level.", "The resistivity times λ is 42.9 × 10⁻¹⁶ Ω m² in the ab plane and 69.0 along c, with a harmonic mean of 49.1."]}, "run_times": {"this_property": ["r²SCAN+rVV10 single point with band energies (8 atoms, 192 k-points, bands at 40 k-points): 51 s on 4 vCPUs (Intel Xeon).", "r²SCAN+rVV10 single point with band energies, 2 runs (8 atoms, 192 k-points): 7 s (bands at 94 k-points) and 33 s (bands at 320 k-points) on 16 vCPUs.", "BoltzTraP2, band interpolation and Boltzmann transport, 2 runs (8 atoms, 3 bands): 3 s (40 irreducible k-points) and 4 s (94 irreducible k-points) on 4 vCPUs (AMD EPYC).", "Together these used 15 vCPU-minutes."]}}